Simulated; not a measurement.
{"formula": "KMgH3", "space_group": "Pm-3m", "property": "shifts of the vibrations at Γ with pressure", "method": {"name": "harmonic modes at Γ, from force constants by perturbation theory in r²SCAN, in cells with 2% less and more volume, with the shape and atoms relaxed", "program": "The DFT code, with our own scripts for the modes and their slopes", "known_error": "In our tests on 14 insulators without moments, half of 62 measured slopes, all under 10 cm⁻¹ per GPa, were met within 0.4, and nine in ten within 1.1."}, "notes": ["A Grüneisen parameter is −d ln ν/d ln V, and a slope is that times the frequency over the bulk modulus, both at zero pressure and 0 K.", "Polar modes are taken at their transverse frequencies.", "In our tests, two codes' Grüneisen parameters differed by up to 0.15 for lines above 170 cm⁻¹, and mostly by up to 0.4 for those from 90 to 150, and none under 90 was compared.", "The remaining notes are on the crystal's structure and ground state.", "The gap in r²SCAN is typically 20 to 30% too narrow, by our tests."], "caution": "The crystal's structure or ground state is in some doubt; see the notes after the results.", "structure": {"cell": {"a": 3.992}, "sites": [["K", "1a", 0, 0, 0], ["Mg", "1b", 0.5, 0.5, 0.5], ["H", "3c", 0, 0.5, 0.5]], "relaxed_in": "r²SCAN", "starting_structure": "a measured one from the Crystallography Open Database"}, "values": {"highest_mode_slope_cm-1_per_GPa": 43.5, "highest_mode_gruneisen_parameter": 1.35, "least_gruneisen_parameter_of_modes_from_50_cm-1": 0.54, "modes": [{"frequency_cm-1": 194, "symmetry": "T1u", "allowed_in": "infrared", "gruneisen_parameter": 1.43, "slope_cm-1_per_GPa": 7.4, "kinetic_energy_and_motion": "Mg 57%, K 41%"}, {"frequency_cm-1": 622, "symmetry": "T1u", "allowed_in": "infrared", "gruneisen_parameter": 1.1, "slope_cm-1_per_GPa": 18.3, "kinetic_energy_and_motion": "H 93%"}, {"frequency_cm-1": 683, "symmetry": "T2u", "allowed_in": "neither Raman nor infrared", "gruneisen_parameter": 0.54, "slope_cm-1_per_GPa": 9.8, "kinetic_energy_and_motion": "H 100%"}, {"frequency_cm-1": 1207, "symmetry": "T1u", "allowed_in": "infrared", "gruneisen_parameter": 1.35, "slope_cm-1_per_GPa": 43.5, "kinetic_energy_and_motion": "H 99%; stretches Mg–H"}], "bulk_modulus_GPa": 38}, "ground_state": {"method": "r²SCAN", "program": "dft", "energy_above_hull_meV_per_atom": 0, "magnetic_order": "none"}, "notes_on_the_results": {"notes": ["A separate calculation of its harmonic spectrum, by frozen waves, found no imaginary mode at its own wavevectors.", "The remaining notes are on the crystal's structure and ground state.", "Learned potentials relaxed some other structures of this formula and put them higher, and DFT didn't calculate them, so one may still be lower."]}, "run_times": {"this_property": ["r²SCAN relaxation in a fixed cell, 3 runs (5 atoms, 686 k-points, 1 step): 5 to 7 s each on 4 vCPUs (AMD EPYC), summing to 17 s.", "r²SCAN DFPT Γ-point phonons with their ground state, 3 runs (5 atoms, 128 k-points): 7 to 8 s each on 4 vCPUs (AMD EPYC), summing to 22 s.", "Together these used 2.6 vCPU-minutes."]}}